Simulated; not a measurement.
{"formula": "VFe2B4", "space_group": "Immm", "property": "magnetic ground state among collinear orders", "method": {"name": "r²SCAN", "program": "dft", "known_error": "On metals of V to Ni other than oxides and halides in our tests, it told rightly whether a magnet has a net moment or is an antiferromagnet in 82 of 96, made strong magnets' net moments 14% too large on average, and gave moments to 13 of 22 that have no magnetic order. Its competing phases and elements may have used one too. Put on one zero, their energies agreed within 0.13 meV per atom in nine of ten, but about one magnetic run in fifty ended in another state."}, "notes": ["The moments are spins alone, and a site's is that within a sphere whose radius is about 0.4 of its atom's shortest bond.", "A label such as B2 counts that element's sites, in the structure's order.", "r²SCAN puts the magnetic metals Cr, Fe and Co too low in energy beside many of their compounds, so one that has been made can seem unstable, most of all where that element is among its competing phases.", "Plain r²SCAN's moments in the antiferromagnetic metals that we tested were about right where the measured ones are large, but 1 to 2 μB too high where those are about 2 μB or less. Plain r²SCAN also gives moments, small or large, to many metals that have no magnetic order."], "caution": "Some of these results are doubtful; see the notes after them.", "values": {"magnetic_order": "antiferromagnetic", "kind_of_order_is_decided_in_this_method": true, "net_moment_μB_per_formula_unit": 0.0, "site_moments_μB": {"Fe": [2.15, -2.15, 1.92, -1.92], "B2": [0.03, -0.03]}, "list_of_orders": [{"order": "the ground state's order (spins opposed in 1/4 of the Fe–Fe pairs at 2.64 Å and all at 4.70 Å)", "energy_meV_per_magnetic_atom": -1.0}, {"order": "parallel spins", "energy_meV_per_magnetic_atom": 0}, {"order": "spins opposed in none of the Fe–Fe pairs at 2.64 Å and all at 4.70 Å", "energy_meV_per_magnetic_atom": 1.2}, {"order": "spins opposed in all of the Fe–Fe pairs at 2.64 Å and none at 4.70 Å", "energy_meV_per_magnetic_atom": 11.3}]}, "structure": {"cell": {"a": 2.94, "b": 2.986, "c": 12.708}, "sites": [["V", "2a", 0, 0, 0], ["Fe", "4j", 0.5, 0, 0.1864], ["B", "4i", 0, 0, 0.4321], ["B", "4j", 0.5, 0, 0.3577]], "relaxed_in": "r²SCAN", "starting_structure": "a calculated one, made by putting other elements into a structure from the Materials Project or the Crystallography Open Database and relaxing it with the learned potential PET-OMat"}, "ground_state": {"method": "r²SCAN", "program": "dft", "energy_above_hull_meV_per_atom": 3}, "notes_on_the_results": {"notes": ["By their coarse meshes of k-points, the list's energies can be several meV off.", "Spins are opposed in 1/4 of the Fe–Fe pairs at 2.65 Å and in none at 2.94 Å.", "This is the lowest state found from 18 collinear starts. The list's distances and energies, per Fe, are from rougher runs with fewer k-points, on the structure relaxed from parallel spins. With the two compared states relaxed and with the full k-points, this state lies 21 meV per Fe below parallel spins. The list leaves out further states, from +15.2 up.", "In its magnetic order, a distortion shifts atoms by up to 0.04 Å, which is averaged out in the structure that is given."]}}